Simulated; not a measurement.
{"formula": "Mg2NiH4", "space_group": "C2/c", "property": "Seebeck coefficient against doping and temperature", "of": {"carriers": "electrons"}, "method": {"name": "Boltzmann equation at a constant relaxation time, on HSE06's bands with spin–orbit coupling, as our own script fitted them to its levels and r²SCAN's", "program": "The DFT code and BoltzTraP2 26.3.1", "known_error": "In our only tests with gaps over 1 eV in r²SCAN, on three oxides and TiCoSb, whose gaps reach 2.2 eV, it fell short of all 14 measured coefficients, typically by a third."}, "notes": ["BoltzTraP2 interpolated the bands from 567 k-points that symmetry leaves distinct, and misses further points near the edges by about 3 meV.", "Each mass is that of one parabolic band with as many electrons and the same conductivity or Seebeck coefficient.", "The values without an axis are for grains of all orientations side by side. In so low a symmetry the axes are the conductivity's principal ones, which are found anew at each doping and temperature.", "While one sign of carrier conducts, the coefficient depends on how the relaxation time changes with energy, and not on its length. The second set of values has scattering in proportion to the density of states, which in doped crystals missed measurements by more, nearly always falling short, and sometimes had the wrong sign.", "Doping only moves the Fermi level in the static crystal's bands, which is crude at 10²¹ per cm³. Phonon drag and polarons are left out, and whether the crystal can be so doped or so heated isn't calculated.", "The remaining notes are on the crystal's structure and ground state.", "The gap in r²SCAN is typically 20 to 30% too narrow, by our tests."], "caution": "Some of these results are doubtful; see the notes after them.", "values": {"net_doping_per_cm3": [1e+18, 1e+19, 1e+20, 1e+21], "seebeck_coefficient_microvolt_per_K": {"300 K": [-557, -360, -175, -47], "600 K": [-644, -446, -252, -98], "900 K": [-701, -503, -308, -139]}, "seebeck_coefficient_with_scattering_by_density_of_states_microvolt_per_K": {"300 K": [-498, -303, -134, -11], "600 K": [-594, -396, -205, -43], "900 K": [-643, -445, -250, -76]}, "seebeck_coefficient_by_axis_microvolt_per_K": {"best conducting": {"300 K": [-538, -342, -159, -47], "600 K": [-633, -436, -244, -96], "900 K": [-693, -495, -301, -134]}, "second": {"300 K": [-580, -382, -188, -46], "600 K": [-649, -451, -254, -100], "900 K": [-705, -507, -311, -145]}, "third": {"300 K": [-585, -387, -195, -48], "600 K": [-662, -464, -268, -99], "900 K": [-713, -515, -318, -141]}}, "conductivity_over_relaxation_time_1e18_per_ohm_m_s": {"300 K": [0.041, 0.41, 4.0, 33], "600 K": [0.038, 0.38, 3.7, 32], "900 K": [0.035, 0.35, 3.5, 31]}, "conductivity_over_relaxation_time_by_axis_1e18_per_ohm_m_s": {"best conducting": {"300 K": [0.07, 0.69, 6.2, 46], "600 K": [0.057, 0.56, 5.4, 45], "900 K": [0.05, 0.5, 4.9, 42]}, "second": {"300 K": [0.032, 0.32, 3.4, 27], "600 K": [0.032, 0.32, 3.2, 27], "900 K": [0.03, 0.3, 3.0, 27]}, "third": {"300 K": [0.023, 0.23, 2.5, 26], "600 K": [0.025, 0.25, 2.6, 25], "900 K": [0.025, 0.25, 2.5, 24]}}, "fermi_level_above_the_conduction_band_bottom_eV": {"300 K": [-0.1, -0.04, 0.03, 0.21], "600 K": [-0.26, -0.14, -0.01, 0.2], "900 K": [-0.44, -0.26, -0.08, 0.17]}, "conductivity_mass_in_electron_masses": {"300 K": [0.68, 0.68, 0.7, 0.86], "600 K": [0.74, 0.74, 0.75, 0.87], "900 K": [0.8, 0.81, 0.82, 0.91]}, "seebeck_mass_in_electron_masses": {"300 K": [1.6, 1.6, 1.7, 1.6], "600 K": [1.6, 1.6, 1.6, 1.8], "900 K": [1.7, 1.7, 1.7, 1.8]}, "highest_power_factor_over_relaxation_time_1e10_W_per_m_K2_s": {"300 K": 13, "600 K": 31, "900 K": 60}, "doping_at_that_power_factor_per_cm3": {"300 K": 1e+20, "600 K": 1e+21, "900 K": 1e+21}, "seebeck_coefficient_at_that_power_factor_microvolt_per_K": {"300 K": -149, "600 K": -98, "900 K": -139}, "with_a_coefficient_of_at_least_100_microvolt_per_K": {"highest_power_factor_over_relaxation_time_1e10_W_per_m_K2_s": {"600 K": 31}, "doping_at_that_power_factor_per_cm3": {"600 K": 9e+20}, "seebeck_coefficient_at_that_power_factor_microvolt_per_K": {"600 K": -101}}, "gap_of_these_bands_eV": 2.49}, "structure": {"cell": {"a": 14.259, "b": 6.349, "c": 6.426, "beta": 113.52}, "sites": [["Mg", "4e", 0, 0.025, 0.25], ["Mg", "4e", 0, 0.5275, 0.25], ["Mg", "8f", 0.236, 0.0129, 0.9207], ["Ni", "8f", 0.1202, 0.2301, 0.0822], ["H", "8f", 0.0116, 0.2921, 0.0554], ["H", "8f", 0.1235, 0.0106, 0.5771], ["H", "8f", 0.1385, 0.3146, 0.8776], ["H", "8f", 0.2093, 0.3059, 0.3025]], "relaxed_in": "r²SCAN", "starting_structure": "a calculated one from the Materials Project"}, "ground_state": {"method": "r²SCAN", "program": "dft", "energy_above_hull_meV_per_atom": 0, "magnetic_order": "none"}, "notes_on_the_results": {"notes": ["The bands are r²SCAN's, corrected by a fit to HSE06's own levels at 49 k-points. Near the edges the fit misses a point that is left out of it by about 8 meV, on average.", "The bands have a gap of 2.49 eV, against a gap of 1.89 eV in r²SCAN with spin–orbit coupling.", "Within 0.3 eV of their bottom, the conduction bands have minima at a point near k = (0.61, 0, 0.08) (2 valleys), at a point near k = (1.17, 0, −0.22) (2 valleys, 0.03 eV higher) and at a point near k = (0.62, 0.01, 0.18) (2 valleys, 0.25 eV higher). Here k is in the reciprocal axes of the conventional cell. Valleys with a barrier of under 15 meV between them count as one.", "The highest power factor is sought among the dopings of 10¹⁷ to 10²¹ per cm³ that give the coefficient the carriers' own sign, and leave the Fermi level within 0.5 eV of the gap. At 600 and 900 K it is still rising at one of those limits. At 600 K its coefficient is under 100 μV/K in size, so the carriers' own conduction of heat would leave a poor thermoelectric."]}, "run_times": {"this_property": ["r²SCAN+SOC single point with band energies, 12 runs (28 atoms, 36 k-points): from 11 s (bands at 7 k-points) to 45 s (bands at 89 k-points) on 16 vCPUs (AMD EPYC), summing to 6.1 min.", "Gaussian-process model of a hybrid's correction to the bands, 4 runs: 3 to 4 s each on 4 vCPUs (Intel Xeon), summing to 13 s.", "HSE06+SOC single point with band energies, 4 runs (28 atoms, 16 k-points, light settings): from 93 s (bands at 9 k-points) to 1.7 min (bands at 12 k-points) on 16 vCPUs (AMD EPYC), summing to 6.5 min.", "BoltzTraP2, band interpolation and Boltzmann transport (28 atoms, 14 bands, 567 irreducible k-points): 22 s on 4 vCPUs (Intel Xeon).", "BoltzTraP2, band interpolation and search for valleys (28 atoms, 14 bands, 567 irreducible k-points): 15 s on 4 vCPUs (Intel Xeon).", "Together these used 3.4 vCPU-hours."]}}